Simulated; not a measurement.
{"formula": "Zr2Ni2GaBi", "space_group": "I-42d", "property": "surface energy and band edges", "of": {"face": "(0 0 1)", "termination": "half a plane of Ni, with Zr at 1.41 Å beneath it as cut"}, "method": {"name": "r²SCAN on a slab, with HSE06 for the band edges that are marked so", "program": "dft", "known_error": "In our tests on ten faces, ionisation energies were on average 0.4 eV off in HSE06 and 0.8 in r²SCAN, and up to 1.1 and 1.7 too low (MgO), and seven faces' affinities 0.3 and 0.4 eV off on average, and up to 0.9 and 1.2; the surface energy is untested."}, "notes": ["The slab has no spin, so any moment that Ni would take up at the face is left out.", "The band edges given are the crystal's own.", "The surface stress is rough: in our test on one face of a metal, it went from 0.8 to 1.9 N/m with the mesh and the thickness.", "The cut leaves half of one plane on each side, and a face that ends in a whole plane can have very different values.", "The slab is bare and stoichiometric. A learned potential (PET-OMat) chose its cut and starting positions, from which r²SCAN relaxed it, with its middle held. A reconstruction may have been missed.", "The remaining notes are on the crystal's structure and ground state.", "In an intermetallic compound, boride, carbide or silicide of a transition metal, the gap in r²SCAN can be too wide as well as too narrow."], "caution": "Some of these results are doubtful; see the notes after them.", "structure": {"cell": {"a": 6.074, "c": 12.105}, "sites": [["Zr", "8c", 0, 0, 0.2413], ["Ni", "8d", 0.2399, 0.25, 0.125], ["Ga", "4a", 0, 0, 0], ["Bi", "4b", 0, 0, 0.5]], "relaxed_in": "r²SCAN", "starting_structure": "a calculated one from the Open Quantum Materials Database", "slab": {"atoms": 36, "thickness_A": 18.2, "surface_cell": {"a": 6.07, "b": 6.07, "gamma": 90.0}}}, "values": {"surface_energy_J_per_m2": 1.91, "ionisation_energy_eV": 4.37, "electron_affinity_eV": 3.75, "ionisation_energy_hse06_eV": 4.37, "electron_affinity_hse06_eV": 3.78, "work_function_eV": 3.76, "gap_at_face_eV": 0.0, "tensile_surface_stress_averaged_over_directions_N_per_m": 1.5, "outer_atoms_move_out_from_slab_middle_A": {"Ni": -0.3}}, "ground_state": {"method": "r²SCAN", "program": "dft", "energy_above_hull_meV_per_atom": 0, "magnetic_order": "none"}, "notes_on_the_results": {"notes": ["The face has states of its own at the Fermi level. Moments or a larger reconstruction could open a gap and lower the energy.", "HSE06 was run on a mesh that is coarse for a slab with no gap, so its band edges are less sure.", "The cut breaks 10.8 Zr–Ni (2.53 to 2.72 Å), 5.4 Ni–Bi (2.66 Å), 5.4 Ni–Ga (2.59 Å), 5.4 Zr–Bi (3.13 Å) and 5.4 Zr–Ga (2.92 Å) bonds per nm², for the two new faces together.", "The values leave out spin–orbit coupling, which takes the crystal's gap from 0.63 to 0.62 eV, and can move both band edges.", "Another cut of this face gives 1.92 J/m², as the mean of its two sides."]}, "run_times": {"this_property": ["The learned potential PET-OMat, first guess at the structure, which DFT may not use (12 atoms): 7 s on 4 vCPUs (Intel Xeon).", "The learned potential PET-OMat, screening and relaxations of candidate slabs, 3 runs (at most 128 atoms): from 45 s (1 face) to 3.1 min (13 faces) on 16 vCPUs, summing to 4.7 min.", "r²SCAN single point, 21 runs: from 32 s (24 atoms, 20 k-points, cell with vacuum) to 7.5 min (60 atoms, 56 k-points, cell with vacuum) on 16 vCPUs (Intel Xeon), summing to 41 min.", "r²SCAN single point, 7 runs: from 48 s (12 atoms, 150 k-points) to 2.4 min (24 atoms, 105 k-points) on 4 vCPUs (Intel Xeon), summing to 9.7 min.", "r²SCAN relaxation in a fixed cell, 13 runs (cell with vacuum): from 38 s (24 atoms, 16 k-points, 4 steps) to 3.6 min (60 atoms, 25 k-points, 4 steps) on 16 vCPUs (Intel Xeon), summing to 20 min.", "HSE06 single point with band energies (12 atoms, 75 k-points, bands at 3 k-points): 63 s on 16 vCPUs (Intel Xeon).", "r²SCAN single point with band energies (12 atoms, 75 k-points, bands at 1 k-point): 18 s on 4 vCPUs (Intel Xeon).", "r²SCAN single point with band energies, 2 runs (cell with vacuum): 1.7 min (36 atoms, 20 k-points, bands at 20 k-points) and 3.9 min (72 atoms, 15 k-points, bands at 14 k-points) on 16 vCPUs (Intel Xeon).", "HSE06 single point, 5 runs (cell with vacuum): from 1.8 min (24 atoms, 9 k-points) to 7.8 min (48 atoms, 6 k-points) on 16 vCPUs (Intel Xeon), summing to 23 min.", "Together these used 26 vCPU-hours.", "These runs were for 5 cuts of its faces together."]}}